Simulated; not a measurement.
{"formula": "Ti3SiC2", "space_group": "P6_3/mmc", "property": "the elastic constants, and the bulk, shear and Young's moduli, in HSE06+D3", "method": {"name": "small strains in HSE06, starting from the crystal as relaxed in HSE06+D3", "program": "dft", "run_in": "HSE06+D3", "as_run": ["The DFT code strained the relaxed crystal in HSE06+D3. Its stresses are corrected for a coarse k-mesh by runs of r²SCAN+rVV10. r²SCAN has next to no gap there, so that correction is rough."], "in_general": "The crystal is relaxed in HSE06, with D3 dispersion if its ground state is in HSE06+D3 or has layers, chains or molecules, and strained slightly along each independent direction, in its magnetic order. Each cell's atoms are relaxed on a coarse k-mesh, and r²SCAN's change of stress on a fine one corrects for that, except in magnetic, correlated or nearly gapless insulators. The moduli are Hill's means at 0 K. The DFT code relaxes the crystal and each strained cell's atoms, and gives the stresses. Our own scripts combine them and fit the constants."}, "caution": "Some of these results are doubtful; see the notes after them.", "values": {"bulk_modulus_in_HSE06+D3_in_GPa": 225, "shear_modulus_in_HSE06+D3_in_GPa": 178, "Young's_modulus_in_HSE06+D3_in_GPa": 422}, "structure": {"cell": {"a": 3.006, "c": 17.376}, "sites": [["Ti", "2a", 0, 0, 0], ["Ti", "4f", "1/3", "2/3", 0.136], ["Si", "2b", 0, 0, 0.25], ["C", "4f", "1/3", "2/3", 0.5725]], "relaxed_in": "HSE06+D3", "starting_structure": "a measured one from the Crystallography Open Database"}, "notes_on_the_results": {"notes": ["The DFT code strained the relaxed crystal in HSE06+D3. Its stresses are corrected for a coarse k-mesh by runs of r²SCAN+rVV10. r²SCAN has next to no gap there, so that correction is rough.", "Elastic constants in GPa (atoms relaxed under strains of about 2%, x along a and y in the plane of a and b): C₁₁ = 443, C₁₂ = 103, C₁₃ = 123, C₃₃ = 437, C₄₄ = 199.", "A polycrystal, by Hill's mean: bulk modulus 225 GPa, shear modulus 178 GPa, Young's modulus 422 GPa, Poisson's ratio 0.19.", "With 162 k-points on the coarse mesh in place of 128, the bulk and shear moduli are 225 and 179 GPa, and single strains' stiffnesses move by up to 2%.", "Held at the hybrid's lattice and not its own, and with its atoms relaxed, r²SCAN+rVV10 gives a bulk modulus of 244 GPa and a shear modulus of 173 GPa."], "on_the_method": {"caveats": ["With 162 k-points on the coarse mesh in place of 128, the bulk and shear moduli are 225 and 179 GPa, and single strains' stiffnesses move by up to 2%."]}}, "run_times": {"this_calculation": ["r²SCAN+rVV10 relaxation in a fixed cell for the elastic constants, 5 runs (12 atoms, 1,444 k-points): from 15 s (4 steps) to 60 s (5 steps) on 16 vCPUs (AMD EPYC), summing to 3.5 min.", "HSE06+D3 relaxation in a fixed cell for the elastic constants, 4 runs (12 atoms, 128 k-points): from 76 s (4 steps) to 3.8 min (5 steps) on 16 vCPUs (AMD EPYC), summing to 9.5 min.", "r²SCAN+rVV10 single point for the elastic constants, 8 runs (12 atoms): from 5 s (128 k-points) to 14 s (162 k-points) on 4 vCPUs, summing to 70 s.", "r²SCAN+rVV10 single point for the elastic constants, 4 runs (12 atoms, 1,444 k-points): 4 to 16 s each on 16 vCPUs, summing to 40 s.", "HSE06+D3 single point for the elastic constants, 4 runs (12 atoms, 162 k-points): 37 s to 2.3 min each on 16 vCPUs (AMD EPYC), summing to 4.7 min.", "Together these used 5.0 vCPU-hours."]}}